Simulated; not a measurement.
{"formula": "Hf8Al", "space_group": "I4/mmm", "property": "orbital make-up of the electronic states", "method": {"name": "r²SCAN, with Löwdin's projections of the states", "program": "our DFT code", "known_error": "In our tests on 61 crystals, our DFT code and VASP agreed within 0.05 eV on a centre and 1 point on a share nine times in ten, but another choice of orbitals often changes a share by 10 to 60% of itself, and typically moves a centre by 0.1 eV, or by 0.3 for an early metal's d and 0.7 for a metal's p."}, "notes": ["Our DFT code projects the states on free atoms' orbitals, made orthogonal by Löwdin's method, and our own script averages over energy, so counts and shares are approximate.", "A shell's centre is the mean energy of the middle 80% of its filled states, over all its element's atoms, and its marks are the means around their 10% and 90% points. Its count includes its share of the bonds, so a formally empty shell has one too.", "Energies are from the Fermi level, and states are counted down to −17 eV. A shell may have gaps between its marks, so its centre is a mean and needn't be a level. Weight in a distant band can pull a mark far out, and the centre too.", "Densities of states are of both spins, and are converged to about 5%, except beside narrow peaks and in dips. Those at the Fermi level are averaged over about 0.1 eV, so beside a steep edge they take in its tail.", "The rest of the states lies in shells that aren't named, such as most elements' outer s, or in no orbital, as between the atoms. Most metals' empty p shells aren't projected on, so their neighbours' counts and shares take in part of that weight.", "These states are calculated without spin–orbit coupling, which would split Hf 5d."], "structure": {"cell": {"a": 9.453, "c": 4.333}, "sites": [["Hf", "8h", 0.3349, 0.3349, 0], ["Hf", "8i", 0.3318, 0, 0], ["Al", "2a", 0, 0, 0]], "relaxed_in": "r²SCAN", "starting_structure": "a calculated one from the Alexandria database"}, "values": {"filled_shells": {"Hf 5d": {"electrons_per_atom": 3.0, "centre_eV": -1.61, "lower_mark_eV": -3.6, "upper_mark_eV": -0.4}, "Al 3p": {"electrons_per_atom": 2.5, "centre_eV": -2.39, "lower_mark_eV": -4.9, "upper_mark_eV": -0.6}}, "states_at_the_fermi_level_per_eV_per_atom": 0.83, "mean_states_per_eV_per_atom_in_ranges_from_the_fermi_level": {"−1.5 to 0 eV": 1.05, "−0.3 to 0 eV": 0.77, "0 to 0.3 eV": 1.02, "0 to 1.5 eV": 1.02}, "shares_at_the_fermi_level_percent": {"Hf 5d": 85, "Al 3p": 3, "the rest": 12}, "states_at_the_fermi_level_per_eV_per_atom_of_its_element": {"Hf 5d": 0.79, "Al 3p": 0.24}}, "ground_state": {"method": "r²SCAN", "program": "our DFT code", "energy_above_hull_meV_per_atom": 49, "magnetic_order": "none"}, "notes_on_the_results": {"notes": ["Within 1.5 eV of the Fermi level the density of states, per eV and atom and averaged over about 0.1 eV, is highest (1.32) at +0.95 eV. Within 1.5 eV of the Fermi level it is lowest (0.65) at −0.15 eV."]}, "run_times": {"this_property": ["Our DFT code, r²SCAN single point with density of states (9 atoms, 9×9×9 k-mesh, 17×17×17 k-mesh for the density of states): 59 s on 16 vCPUs (AMD EPYC)."]}}